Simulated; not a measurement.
{"formula": "Ag3InGa2Se6", "space_group": "I-4", "property": "band gap", "method": {"name": "HSE06, without phonons or spin–orbit coupling, but for the values that name the coupling", "program": "dft", "known_error": "In our tests on 80 compounds of Cu or Ag, HSE06 missed the measured gap by 0.35 eV on average, and was usually too narrow."}, "structure": {"cell": {"a": 6.027, "c": 33.686}, "sites": [["Ag", "2a", 0, 0, 0], ["Ag", "2c", 0, 0.5, 0.25], ["Ag", "4e", 0, 0, 0.3364], ["Ag", "4f", 0, 0.5, 0.5798], ["In", "4e", 0, 0, 0.166], ["Ga", "2b", 0, 0, 0.5], ["Ga", "2d", 0, 0.5, 0.75], ["Ga", "4f", 0, 0.5, 0.0804], ["Se", "8g", 0.2189, 0.2512, 0.46], ["Se", "8g", 0.229, 0.2606, 0.1204], ["Se", "8g", 0.2341, 0.2666, 0.7904]], "relaxed_in": "r²SCAN+rVV10", "starting_structure": "a calculated one from the Materials Project"}, "values": {"band_gap_eV": 1.26, "gap_type": "direct", "valence_top_at": "Γ", "conduction_bottom_at": "Γ", "least_direct_gap_eV": 1.26, "band_gap_with_spin_orbit_eV": 1.22}, "ground_state": {"method": "r²SCAN+rVV10", "program": "dft", "energy_above_hull_meV_per_atom": 1, "band_gap_eV": 0.68, "magnetic_order": "none"}, "notes_on_the_results": {"notes": ["The gap with spin–orbit coupling is HSE06's, less the 0.04 eV that the coupling takes from the gap in r²SCAN on this structure."]}, "run_times": {"this_property": ["HSE06 single point with band energies (24 atoms, 25 k-points, bands at 3 k-points): 75 s on 32 vCPUs (AMD EPYC).", "r²SCAN single point, 2 runs (24 atoms): 25 s (25 k-points) and 48 s (72 k-points) on 4 vCPUs (Intel Xeon 6975P-C).", "r²SCAN single point with band energies (24 atoms, 49 k-points, bands at 44 k-points): 1.7 min on 4 vCPUs (Intel Xeon 6975P-C).", "r²SCAN single point with band energies (24 atoms, 49 k-points, bands at 3 k-points): 24 s on 16 vCPUs (AMD EPYC).", "r²SCAN+SOC single point with band energies (24 atoms, 25 k-points, with a search for the band edges over many further k-points): 2.5 min on 16 vCPUs (AMD EPYC).", "Together these used 99 vCPU-minutes.", "Of these, the runs added for a study of the band edges with spin–orbit coupling (methods run: r²SCAN, r²SCAN+SOC) used 59 vCPU-minutes.", "A calculation may also rest on runs that weren't added for it."]}}